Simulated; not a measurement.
{"formula": "CaZrN2", "space_group": "R-3m", "property": "relaxed structure and formation energy", "method": {"name": "r²SCAN", "program": "dft", "known_error": "On compounds other than oxides and halides in our tests, it missed measured formation enthalpies by 0.06 eV per atom and volumes by 1.6% on average. Its competing phases and elements may have used any of our builds. Put on one zero, their energies agreed within 0.13 meV per atom in nine of ten, but about one magnetic run in fifty ended in another state."}, "notes": ["A learned potential took the relaxation's first steps, and DFT finished it. No distortion of lower symmetry was looked for, except any that an order of spins or orbitals brings, so the crystal may be unstable against one.", "The hull is built from a list of measured and predicted phases of these elements, in the same method. Most of those were relaxed by a learned potential and then loosely by DFT, which in a few left the potential's cell as it was.", "In our tests the cohesive energies of 22 transition metals missed by 0.4 eV per atom on average, and a compound carries its elements' errors in proportion.", "The formation energy is relative to fcc Ca, ω-Zr (lower in r²SCAN than its usual form) and N₂ molecules.", "The relaxed crystal is itself among the listed phases, one from the Materials Project."], "values": {"formation_energy_eV_per_atom": -1.767, "energy_above_hull_meV_per_atom": 0, "cohesive_energy_eV_per_atom": 6.1, "band_gap_eV": 0.83, "gap_is_direct": false, "least_direct_gap_eV": 1.47, "density_g_per_cm3": 4.98, "volume_Å3_per_atom": 13.28, "magnetic_order": "none", "dimensions_of_bonding": 3, "is_polar": false, "nearest_neighbours_Å": {"Zr–N": 2.26, "Ca–N": 2.49}, "neighbours": {"Ca": "6 N at 2.49 Å [CaN₆ octahedron, angles 83 to 97°]", "Zr": "6 N at 2.26 Å and 6 Zr at 3.31 Å [ZrN₆ octahedron, angles 86 to 94°]", "N": "3 Zr at 2.26 Å and 3 Ca at 2.49 Å"}, "shortest_distances_of_other_pairs_Å": {"Ca–Ca": 3.31, "Ca–Zr": 3.39}, "lowest_mixture_of_other_formulas": [{"formula": "CaZr2N3", "space_group": "P-3m1", "share_of_atoms": 0.667, "formation_energy_eV_per_atom": -1.836, "structure_is_from": "our own calculations"}, {"formula": "Ca4ZrN4", "space_group": "P-1", "share_of_atoms": 0.25, "formation_energy_eV_per_atom": -1.322, "structure_is_from": "the Materials Project"}, {"formula": "CaN2", "space_group": "I4/mmm", "share_of_atoms": 0.083, "formation_energy_eV_per_atom": -0.648, "structure_is_from": "the Materials Project"}], "energy_above_that_mixture_meV_per_atom": -158}, "structure": {"cell": {"a": 3.31, "c": 16.788}, "sites": [["Ca", "3a", 0, 0, 0], ["Zr", "3b", 0, 0, 0.5], ["N", "6c", 0, 0, 0.2383]], "relaxed_in": "r²SCAN", "before_relaxation": {"source": "a calculated one from the Materials Project", "space_group": "R-3m", "cell": {"a": 3.314, "c": 16.82}, "sites": [["Ca", "3a", 0, 0, 0], ["Zr", "3b", 0, 0, 0.5], ["N", "6c", 0, 0, 0.2381]]}}, "notes_on_the_results": {"notes": ["Through its 6 N, Ca shares edges with 6 Ca and 6 Zr, and corners with 6 Zr. Through its 6 N, Zr shares edges with 6 Ca and 6 Zr, and corners with 6 Ca.", "Learned potentials relaxed some other structures of this formula and put them higher, and DFT didn't calculate them. The nearest is in space group I4_1/amd, and is estimated to lie about 90 meV per atom higher.", "No moments survive from a start with parallel spins.", "The band gap is indirect, from Γ to the zone-boundary point k = (0, 0.5, 1). The least direct gap lies at the zone-boundary point k = (0, 0.5, 1). Here k is in the reciprocal axes of the conventional cell.", "At its size, the gap in r²SCAN is typically 20 to 40% too narrow, by our tests, and can be under half the real one."]}, "run_times": {"relaxation_and_ground_state": ["The learned potential PET-MAD, first guess at the structure, which DFT may not use (4 atoms): 9 s on 4 vCPUs (Intel Xeon).", "r²SCAN single point, 2 runs (4 atoms): 7 s (196 k-points, spin-polarised) and 7 s (864 k-points) on 4 vCPUs (AMD EPYC).", "r²SCAN relaxation (4 atoms, 196 k-points, 6 steps): 6 s on 4 vCPUs (AMD EPYC).", "r²SCAN single point with band energies, 2 runs (4 atoms, 500 k-points): 5 s (bands at 8 k-points) and 9 s (bands at 213 k-points) on 4 vCPUs (AMD EPYC).", "Together these used 2.9 vCPU-minutes."]}}